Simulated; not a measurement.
{"formula": "Cu2Al2Se3S", "space_group": "C2", "property": "elastic stiffness", "method": {"name": "r²SCAN, from the stresses under strains of about 1% with the atoms relaxed, at 0 K", "program": "dft", "known_error": "In our tests of r²SCAN on semiconductors and insulators without moments, the bulk modulus was typically 6% from the measured one (167 crystals), and the shear modulus 4%, mostly too high (57)."}, "notes": ["The constants are the independent ones, in Voigt's notation, with x along a and y in the plane of a and b.", "The first three moduli are a polycrystal's, as Hill's means of Reuss's and Voigt's bounds, and they give the sound speeds and the Debye temperature. The hydrostatic bulk modulus is a single crystal's, in the limit of zero pressure. The minimum conductivity is Cahill's estimate of what vibrations alone would carry in the same solid fully disordered, at high temperature, and isn't the crystal's.", "An elastically stable crystal can still have unstable vibrations.", "The remaining notes are on the crystal's structure and ground state.", "r²SCAN puts Cu's and Ag's filled d levels too high, so such a compound's gap is typically 0.6 to 1.1 eV too narrow, and can close."], "structure": {"cell": {"a": 12.183, "b": 5.519, "c": 5.516, "beta": 116.53}, "sites": [["Cu", "4c", 0.1179, 0, 0.8518], ["Al", "4c", 0.1226, 0.4793, 0.3786], ["Se", "2a", 0, 0.7332, 0], ["Se", "4c", 0.2502, 0.734, 0.7502], ["S", "2b", 0, 0.2471, 0.5]], "relaxed_in": "r²SCAN", "starting_structure": "a calculated one from the Open Quantum Materials Database"}, "values": {"bulk_modulus_GPa": 75.6, "shear_modulus_GPa": 33.1, "young_modulus_GPa": 86.6, "poisson_ratio": 0.31, "elastically_stable": true, "elastic_constants_GPa": {"C11": 120, "C12": 62.1, "C13": 47.0, "C22": 102, "C23": 60.7, "C33": 120, "C44": 44.0, "C55": 29.3, "C66": 46.5, "C15": -11.1, "C25": 1.5, "C35": 12.3, "C46": 0.1}, "density_g_per_cm3": 4.5, "hydrostatic_bulk_modulus_GPa": 75.6, "bulk_modulus_bounds_GPa": [75.6, 75.7], "shear_modulus_bounds_GPa": [30.7, 35.4], "universal_anisotropy_index": 0.77, "bulk_over_shear_modulus": 2.29, "young_moduli_along_x_y_z_GPa": [74.8, 56.5, 76.3], "linear_compressibilities_along_x_y_z_per_TPa": [4.11, 4.7, 4.41], "longitudinal_sound_speed_km_per_s": 5.16, "transverse_sound_speed_km_per_s": 2.71, "mean_sound_speed_km_per_s": 3.03, "debye_temperature_K": 328, "minimum_lattice_thermal_conductivity_W_per_m_K": 0.78}, "ground_state": {"method": "r²SCAN", "program": "dft", "energy_above_hull_meV_per_atom": 4, "magnetic_order": "none"}, "run_times": {"this_property": ["r²SCAN relaxation in a fixed cell for the elastic constants, 8 runs (8 atoms, 135 k-points): from 18 s (5 steps) to 45 s (4 steps) on 16 vCPUs (AMD EPYC), summing to 3.2 min."]}}